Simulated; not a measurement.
{"formula": "MgGeSe3", "space_group": "P2_1/m", "property": "refractive index and optical absorption", "method": {"name": "r²SCAN+rVV10 by independent particles, moved to HSE06's gap, without excitons, local fields, phonons or spin–orbit coupling", "program": "dft", "known_error": "In our tests on 54 crystals with direct gaps over 1.2 eV, it missed the refractive index measured below the gap by 3% on average, while Abbe numbers were about a quarter too high, and absorption near the edge was often only half the measured."}, "notes": ["Local fields would lower the index and the absorption most for light polarised perpendicular to its layers. In our tests on four layered semiconductors, that index less the one within the layers was 0.2 to 0.6 too high, so a large birefringence may be half the real one, and a small one many times too small or of the wrong sign.", "The onsets share the error of HSE06's gap. In our tests on 150 semiconductors to which it gave 1 to 4 eV, HSE06 missed the measured gap by 0.3 eV on average, and was up to about 1 eV too narrow in ionic ones."], "caution": "Some of these results are doubtful; see the notes after them.", "values": {"refractive_index_at_long_wavelengths": 2.58, "electronic_permittivity": 6.63, "refractive_index_at_589_nm": 2.86, "refractive_index_at_589_nm_by_polarisation": {"along b": 2.59, "at 44° from c": 2.83, "at 35° from a": 3.13}, "birefringence_at_long_wavelengths": 0.251, "birefringence_at_589_nm": 0.536, "abbe_number": null, "onset_of_direct_absorption_at_1_per_μm_eV": 1.51, "onset_above_band_gap_eV": 0.13, "onset_of_direct_absorption_at_10_per_μm_eV": 2.56, "direct_absorption_at_589_nm_per_μm": 2.0, "efficiency_of_an_ideal_solar_cell_0.5_μm_thick_by_direct_absorption_percent": 27.4}, "structure": {"cell": {"a": 6.377, "b": 3.78, "c": 10.915, "beta": 99.06}, "sites": [["Mg", "2e", 0.0984, 0.25, 0.1711], ["Ge", "2e", 0.3198, 0.25, 0.7376], ["Se", "2e", 0.1869, 0.25, 0.9267], ["Se", "2e", 0.6673, 0.25, 0.7076], ["Se", "2e", 0.8654, 0.25, 0.3724]], "relaxed_in": "r²SCAN+rVV10", "starting_structure": "a calculated one from the Alexandria database"}, "ground_state": {"method": "r²SCAN+rVV10", "program": "dft", "energy_above_hull_meV_per_atom": 92, "magnetic_order": "none"}, "notes_on_the_results": {"notes": ["Every transition is moved up by 0.50 eV, which makes the least direct gap 1.38 eV, as in HSE06. That is also its band gap.", "The transition across r²SCAN+rVV10's least direct gap, at Γ, is weak: its Kane energy 2|p|²/m is 0.42 eV, as a mean over polarisations. The first transition at that point whose mean Kane energy is 1 eV or more lies 0.68 eV higher.", "Some polarisation reaches 1 per μm at 1.39 eV, and at 2.21 eV all of them do, a spread of 0.82 eV. The first polarisation lies along b and the last at 8° from a, 90° apart.", "Up to 8 eV, the mean ε₂, smoothed by 0.1 eV, has peaks of 0.64 at 1.8 eV, 5.0 at 3.8 eV and 8.9 at 5.3 eV.", "Light of 589 nm lies above the direct gap, so the index there is the real part of a complex one, which we haven't tested and which can change fast with the wavelength. The mean index rises by 0.2811 from 656 to 486 nm, for an Abbe number of 6.6, which doesn't count, since the crystal absorbs at or near those wavelengths.", "Sunlight (AM1.5G) offers 33.5 mA/cm² above the band gap of 1.38 eV, of which a film 500 nm thick on a mirror, with no reflection at its front, absorbs 27.5. With only the radiative loss of a perfect absorber with that gap, a film's efficiency would be 27.4%.", "The remaining notes are on the crystal's structure and ground state.", "At its size, the gap in r²SCAN+rVV10 is typically 20 to 40% too narrow, by our tests, and can be under half the real one."]}, "run_times": {"this_property": ["HSE06 single point with band energies (10 atoms, 70 k-points, bands at 7 k-points): 48 s on 16 vCPUs (AMD EPYC).", "r²SCAN+rVV10 single point with independent-particle optics, 2 runs (10 atoms, 140 k-points): 35 s (1 k-point for the optics, 16 empty bands) and 13 min (48 empty bands, k·p interpolation between the k-points) on 4 vCPUs (AMD EPYC).", "Together these used 66 vCPU-minutes."]}}